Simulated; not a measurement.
{"material": "amorphous SiO₂/largely crystalline HfO₂ with an oxide layer of P, at 10.9×10¹⁴ cations/cm²", "family": "thinner and thicker dipole layers between amorphous silica and largely crystalline hafnia", "design": {"dopant": "P", "codopant": null, "share": 50, "cations": 12}, "added_cations_1e14_per_cm2": {"P": 10.88}, "method": "Learned potentials made this structure. NEP89 quenched the two films, and PET-MAD relaxed them, and then, with every mass set to 25 u, melted the middle of the stack at 5000 K, held it at 3200 K for 4.5 ps, cooled it to 1400 K in 9 ps and then to 100 K, and relaxed it. r²SCAN at 500 eV (PAW, Γ point, dipole correction) then relaxed it for up to 12 steps, towards 0.12 eV/Å. Atoms tagged 0 stayed where the potentials put them, and those tagged 2 moved as one body. The undoped stacks' and crystalline oxides' values were calculated beforehand in the DFT code, with the same PAW files. A threshold shift is the vacuum step of a blank, which is the same stack with a layer of HfO₂, less this stack's. In trials with P alone, at eight cations a cell, no chain of bonds joined the silica to the hafnia in 3 of 16 cells. The shift of such a cell is that of two separate faces with the oxide between them, and not of a bonded gate stack. The blank's layer has as many cations as this one. What HSE06 adds to the blank is taken from a blank with eight. No cell was tested for whether bonds still join the silica to the hafnia.", "check_against_measurements": "At this dose the method failed its check. With La, Al and Y, mean shifts from the blank were 0.37 V off, where predicting no shift gives 0.29, though the three came out in the measured order. From the stack with no layer, which wasn't the check's zero, they were 0.20 V off. The measured values were interpolated or scaled from other doses, and the other elements and quantities are unchecked at this one. No measured shift was compared for P.", "limits": "There is no silicon channel, gate metal or fixed charge, and the layer was put at the interface by hand. The potentials have no explicit long-range electrostatics. PET-MAD's energies favour large dipoles more than r²SCAN's do, so it probably exaggerates differences between layers. The slab's free faces can set its gap. The melt's height is fixed by an assumed volume for each oxide, which the added thickness mostly repeats.", "note": "This is one small glass. Its step scatters from glass to glass by 0.6 to 1.2 V, depending on the layer, so only the mean of many is a prediction. A state's shares are as the DFT code divides it among the atoms, and another division would give other shares.", "zero_of_the_shifts": "The blank only adds HfO₂ to HfO₂, which should shift nothing, yet its vacuum step lies 0.41 ± 0.05 V from that of the stack with no layer, for an unknown cause. So the zero of these shifts is unsure by about that much, and those from the blank were mostly more negative than the measured ones.", "threshold_shift_of_all_cells_V": {"mean": -1.039, "standard_error": 0.156, "cells": 119, "mean_from_the_stack_with_no_layer": -0.634}, "r2SCAN": {"vacuum_step_hafnia_less_silica_eV": -2.154, "slab_gap_eV": 3.157, "highest_filled_state_shares": {"O": 0.93, "Si": 0.01, "Hf": 0.0, "P": 0.06}, "lowest_empty_state_shares": {"O": 0.4, "Si": 0.0, "Hf": 0.6, "P": 0.0}, "threshold_shift_V": 0.109, "largest_force_left_eV_per_angstrom": 0.218, "dopants": {"P": {"effective_coordination_number": 3.76, "oxygen_bond_angstrom": 1.536, "share_of_its_oxygens_on_Si": 0.16, "share_of_its_oxygens_on_Hf": 0.39}}, "Si_O_Si_bridges": 45, "oxygens_on_one_Si": 6, "O_O_bonds": 0}, "structure_from_the_learned_potentials": {"cell_angstrom": [10.5, 10.5, 32.0], "elements": "O O O O Si O O Si O O O Si O O Si O O Si O O O O O O O O O O Si O Si O Si O O Si O Si O O O O Si O Si O O Si O O Si Si Si O O Si O O O O O Si Si O Si Si O Si Si Si O O O O O O O O O O Hf Hf Hf Hf Hf O Hf O O Hf Hf O O O O O O O O Hf O O O Hf Hf O Hf O O Hf Hf O Hf O O Hf O O O O O O Hf O O Hf Hf Hf O O Hf Hf Hf O Hf O O O O O O O O O P O P O O O P O O O P P O O O O O P P O O P P O O P O P O O O O O O P O O O O O O O", "tags": "010000101011000010001100101101100111011101101010101010001111111000110110212121212221211122121222221122121221111222212111122112112111222211111221111111111111111111111111111111111111111111", "positions_angstrom": [[1.927, 1.31, 7.57], [5.12, 0.863, 11.873], [3.949, 4.829, 5.799], [0.362, 1.265, 5.45], [1.901, 1.433, 5.938], [4.692, 8.739, 5.315], [6.598, 6.302, 12.26], [2.369, 4.428, 5.929], [1.31, 1.091, 12.054], [0.579, 6.617, 7.373], [0.649, 6.297, 11.629], [5.067, 6.096, 12.747], [9.398, 4.539, 7.15], [5.057, 4.369, 8.0], [8.849, 8.543, 5.995], [2.846, 0.21, 5.423], [0.823, 8.96, 11.83], [0.757, 1.27, 8.687], [10.086, 7.746, 5.274], [2.122, 8.178, 5.794], [9.422, 0.278, 11.588], [8.781, 5.124, 11.347], [7.41, 8.107, 5.362], [7.438, 3.297, 8.376], [5.144, 2.616, 9.805], [5.612, 6.641, 6.609], [4.834, 7.976, 9.519], [2.316, 7.659, 10.115], [5.364, 5.053, 6.569], [0.451, 3.714, 11.832], [3.537, 3.555, 13.725], [6.166, 9.104, 7.433], [8.04, 3.655, 6.898], [2.908, 3.032, 12.313], [0.084, 4.956, 9.465], [8.747, 8.078, 9.162], [9.86, 1.13, 7.882], [0.474, 10.437, 11.302], [4.274, 2.464, 14.771], [1.288, 2.413, 9.813], [2.357, 2.89, 5.376], [8.202, 9.512, 9.612], [7.412, 5.84, 10.929], [6.804, 4.389, 6.088], [1.538, 2.576, 11.459], [1.598, 4.3, 7.385], [3.955, 8.8, 11.894], [5.981, 8.136, 6.126], [7.252, 1.26, 10.392], [1.528, 5.65, 5.174], [5.632, 1.205, 10.354], [9.491, 1.085, 6.295], [6.049, 3.757, 9.108], [8.904, 10.156, 5.843], [3.611, 9.394, 7.621], [0.962, 7.053, 5.856], [4.649, 4.698, 13.457], [10.208, 7.81, 9.752], [7.743, 6.968, 9.796], [0.752, 10.474, 9.686], [6.404, 4.797, 10.253], [8.031, 10.439, 10.897], [3.8, 7.66, 10.718], [8.875, 8.168, 7.569], [4.966, 9.235, 8.512], [0.256, 5.11, 7.888], [4.121, 6.248, 11.425], [10.354, 5.007, 11.079], [3.306, 9.262, 6.022], [0.872, 7.68, 10.849], [5.109, 0.065, 9.374], [8.444, 2.309, 6.075], [2.497, 6.622, 26.764], [2.485, 10.492, 23.187], [2.493, 1.373, 26.766], [8.488, 4.782, 14.131], [5.995, 9.062, 26.822], [9.613, 5.747, 23.206], [4.242, 1.412, 24.812], [3.859, 9.972, 18.805], [9.496, 5.251, 25.292], [4.245, 2.666, 26.396], [0.746, 7.914, 26.394], [7.668, 2.577, 22.831], [7.744, 7.915, 26.394], [5.145, 9.473, 16.723], [0.972, 6.546, 22.551], [7.892, 9.325, 20.316], [7.744, 1.415, 24.811], [0.745, 2.664, 26.395], [0.906, 3.04, 22.995], [2.496, 9.063, 26.826], [3.033, 5.966, 18.688], [0.747, 4.136, 25.006], [0.741, 1.414, 24.81], [2.496, 3.814, 26.824], [9.494, 6.619, 26.764], [7.742, 6.665, 24.809], [9.499, 2.835, 23.381], [9.404, 8.048, 19.7], [5.993, 6.622, 26.764], [9.495, 3.81, 26.817], [10.135, 10.261, 20.21], [2.498, 0.001, 25.297], [7.87, 1.138, 19.39], [5.995, 1.373, 26.766], [5.995, 5.251, 25.293], [9.43, 10.164, 23.079], [0.657, 4.126, 21.406], [7.779, 6.105, 22.412], [4.227, 0.969, 22.686], [7.745, 9.388, 25.006], [5.995, 0.002, 25.296], [9.496, 9.059, 26.817], [5.996, 3.813, 26.821], [7.621, 9.71, 22.235], [4.243, 6.663, 24.807], [8.192, 3.627, 16.407], [5.556, 5.637, 23.066], [0.832, 1.535, 21.616], [6.003, 0.045, 23.232], [4.245, 4.136, 25.007], [4.245, 7.913, 26.394], [4.492, 9.495, 21.394], [1.928, 6.262, 20.786], [7.746, 2.666, 26.395], [0.785, 10.025, 22.037], [4.2, 4.125, 22.581], [4.245, 9.386, 25.007], [2.416, 5.068, 23.233], [0.587, 2.744, 19.928], [4.53, 7.587, 22.703], [9.497, 0.001, 25.294], [0.749, 9.387, 25.008], [2.496, 5.251, 25.294], [7.745, 4.138, 25.005], [0.064, 8.1, 21.594], [7.49, 4.248, 21.915], [2.578, 7.76, 22.907], [4.355, 6.865, 20.767], [7.576, 1.166, 21.417], [9.496, 1.369, 26.767], [0.744, 6.662, 24.81], [0.438, 6.445, 18.565], [1.531, 5.532, 18.169], [2.164, 9.606, 20.517], [1.285, 5.119, 15.223], [6.105, 0.43, 18.668], [3.714, 1.148, 20.677], [2.952, 2.599, 22.902], [5.214, 2.134, 15.988], [6.994, 5.322, 17.799], [2.91, 9.142, 14.225], [7.115, 1.141, 13.415], [4.089, 8.759, 13.485], [6.197, 0.178, 12.843], [6.627, 7.953, 22.579], [5.329, 9.752, 13.76], [2.292, 4.059, 14.691], [8.516, 6.627, 20.726], [6.472, 1.435, 15.832], [6.944, 3.837, 17.357], [7.643, 6.665, 17.002], [1.903, 5.536, 16.629], [9.238, 2.582, 19.717], [3.55, 10.159, 20.323], [3.28, 5.908, 20.249], [5.514, 2.65, 22.765], [8.175, 7.538, 18.099], [0.024, 10.465, 18.68], [9.166, 0.407, 18.051], [8.994, 4.689, 15.478], [0.01, 4.208, 15.656], [4.68, 7.326, 13.761], [3.761, 4.492, 20.627], [4.334, 1.417, 17.122], [6.966, 9.649, 11.891], [0.303, 9.05, 18.242], [4.985, 10.488, 17.738], [5.577, 3.654, 16.562], [0.966, 6.245, 14.377], [6.732, 7.081, 15.955], [1.043, 1.097, 18.616], [8.987, 5.962, 16.407], [1.378, 4.075, 18.563], [6.985, 2.891, 18.493]]}, "structure_after_r2SCAN": {"cell_angstrom": [10.5, 10.5, 32.0], "elements": "O O O O Si O O Si O O O Si O O Si O O Si O O O O O O O O O O Si O Si O Si O O Si O Si O O O O Si O Si O O Si O O Si Si Si O O Si O O O O O Si Si O Si Si O Si Si Si O O O O O O O O O O Hf Hf Hf Hf Hf O Hf O O Hf Hf O O O O O O O O Hf O O O Hf Hf O Hf O O Hf Hf O Hf O O Hf O O O O O O Hf O O Hf Hf Hf O O Hf Hf Hf O Hf O O O O O O O O O P O P O O O P O O O P P O O O O O P P O O P P O O P O P O O O O O O P O O O O O O O", "tags": "010000101011000010001100101101100111011101101010101010001111111000110110212121212221211122121222221122121221111222212111122112112111222211111221111111111111111111111111111111111111111111", "positions_angstrom": [[1.927, 1.31, 7.57], [5.245, 0.919, 11.95], [3.949, 4.829, 5.799], [0.362, 1.265, 5.45], [1.901, 1.433, 5.938], [4.692, 8.739, 5.315], [6.396, 6.39, 12.233], [2.369, 4.428, 5.929], [1.236, 1.145, 12.022], [0.579, 6.617, 7.373], [0.788, 6.246, 11.527], [4.855, 6.156, 12.685], [9.398, 4.539, 7.15], [5.057, 4.369, 8.0], [8.849, 8.543, 5.995], [2.846, 0.21, 5.423], [0.874, 8.936, 11.799], [0.757, 1.27, 8.687], [10.086, 7.746, 5.274], [2.122, 8.178, 5.794], [9.43, 0.182, 11.567], [8.742, 5.437, 11.42], [7.41, 8.107, 5.362], [7.438, 3.297, 8.376], [5.168, 2.611, 9.818], [5.612, 6.641, 6.609], [4.821, 7.93, 9.444], [2.259, 7.717, 9.954], [5.364, 5.053, 6.569], [0.148, 3.69, 11.776], [3.089, 3.825, 13.592], [6.166, 9.104, 7.433], [8.04, 3.655, 6.898], [2.65, 3.237, 12.159], [-0.023, 4.972, 9.449], [8.685, 8.107, 9.15], [9.86, 1.13, 7.882], [0.492, 10.412, 11.29], [3.518, 2.705, 14.735], [1.158, 2.466, 9.765], [2.357, 2.89, 5.376], [8.223, 9.592, 9.506], [7.305, 5.961, 10.939], [6.804, 4.389, 6.088], [1.315, 2.632, 11.396], [1.598, 4.3, 7.385], [3.915, 8.849, 11.732], [5.981, 8.136, 6.126], [7.291, 1.289, 10.406], [1.528, 5.65, 5.174], [5.67, 1.21, 10.384], [9.491, 1.085, 6.295], [6.056, 3.765, 9.112], [8.904, 10.156, 5.843], [3.611, 9.394, 7.621], [0.962, 7.053, 5.856], [4.36, 4.798, 13.43], [10.106, 7.782, 9.813], [7.598, 7.073, 9.775], [0.801, 10.474, 9.682], [6.432, 4.804, 10.257], [8.044, 10.431, 10.843], [3.728, 7.673, 10.592], [8.875, 8.168, 7.569], [4.966, 9.235, 8.512], [0.256, 5.11, 7.888], [3.972, 6.258, 11.32], [10.259, 5.085, 11.057], [3.306, 9.262, 6.022], [0.869, 7.675, 10.788], [5.129, 0.038, 9.431], [8.444, 2.309, 6.075], [1.899, 6.794, 26.324], [1.903, 10.667, 22.758], [1.895, 1.545, 26.327], [7.763, 4.438, 13.943], [5.397, 9.235, 26.383], [9.017, 5.906, 22.769], [3.644, 1.585, 24.373], [3.361, 9.991, 18.432], [8.897, 5.423, 24.853], [3.647, 2.838, 25.957], [0.148, 8.087, 25.955], [7.07, 2.742, 22.38], [7.146, 8.088, 25.954], [4.602, 9.507, 16.328], [0.377, 6.735, 22.149], [7.362, 9.466, 19.931], [7.146, 1.587, 24.372], [0.147, 2.837, 25.956], [0.291, 3.203, 22.526], [1.898, 9.235, 26.386], [2.354, 6.175, 18.266], [0.148, 4.309, 24.567], [0.143, 1.586, 24.371], [1.897, 3.986, 26.384], [8.896, 6.792, 26.325], [7.144, 6.837, 24.37], [8.892, 3.01, 22.97], [8.884, 8.151, 19.26], [5.395, 6.794, 26.325], [8.897, 3.983, 26.378], [9.57, 10.404, 19.727], [1.899, 0.173, 24.858], [7.428, 1.053, 19.013], [5.397, 1.545, 26.327], [5.397, 5.424, 24.854], [8.861, 10.298, 22.656], [0.066, 4.222, 20.916], [7.178, 6.253, 21.976], [3.638, 1.152, 22.243], [7.146, 9.56, 24.567], [5.397, 0.174, 24.857], [8.898, 9.232, 26.378], [5.398, 3.985, 26.382], [7.042, 9.857, 21.844], [3.645, 6.835, 24.368], [7.7, 3.524, 16.328], [4.951, 5.798, 22.621], [0.249, 1.662, 21.183], [5.411, 0.219, 22.803], [3.647, 4.308, 24.567], [3.646, 8.086, 25.955], [3.909, 9.644, 21.009], [1.315, 6.403, 20.399], [7.147, 2.838, 25.955], [0.222, 10.178, 21.608], [3.594, 4.297, 22.136], [3.647, 9.558, 24.568], [1.808, 5.231, 22.794], [0.054, 2.832, 19.447], [3.935, 7.772, 22.267], [8.898, 0.173, 24.855], [0.151, 9.56, 24.568], [1.897, 5.423, 24.854], [7.146, 4.31, 24.566], [-0.507, 8.263, 21.155], [6.914, 4.405, 21.454], [1.975, 7.945, 22.494], [3.722, 7.05, 20.328], [7.03, 1.29, 21.021], [8.897, 1.541, 26.328], [0.146, 6.834, 24.37], [-0.252, 6.569, 18.305], [0.848, 5.725, 17.788], [1.595, 9.737, 20.097], [0.545, 5.289, 14.864], [5.662, 0.349, 18.27], [3.139, 1.275, 20.212], [2.358, 2.768, 22.441], [4.611, 2.256, 15.741], [6.551, 5.277, 17.684], [2.822, 9.433, 13.973], [7.34, 0.798, 13.478], [3.977, 8.854, 13.324], [6.282, 0.059, 12.824], [6.024, 8.109, 22.146], [5.352, 9.612, 13.646], [1.762, 4.487, 14.337], [7.939, 6.806, 20.324], [5.793, 1.556, 15.294], [6.429, 3.798, 17.232], [7.054, 6.577, 16.732], [1.095, 5.878, 16.244], [8.73, 2.596, 19.235], [2.985, 10.275, 19.907], [2.655, 6.083, 19.82], [4.915, 2.83, 22.332], [7.631, 7.574, 17.691], [-0.465, 10.548, 18.197], [8.682, 0.44, 17.541], [8.385, 4.523, 15.239], [-0.549, 4.171, 15.343], [4.336, 7.366, 13.661], [3.155, 4.67, 20.17], [3.848, 1.457, 16.892], [6.932, 9.585, 11.735], [-0.139, 9.126, 17.837], [4.495, 10.493, 17.372], [5.08, 3.697, 16.403], [-0.065, 6.301, 14.03], [6.014, 6.862, 15.766], [0.548, 1.185, 18.156], [8.358, 5.88, 16.059], [0.747, 4.249, 18.095], [6.366, 2.827, 18.342]]}, "run_times": ["melt and quench of 2 cells with the learned potential PET-MAD, 64 runs (186 atoms): 3,452 to 8,199 s each on 4 vCPUs (AMD EPYC, Intel Xeon).", "r²SCAN relaxation, 126 runs (186 atoms): 158 to 898 s each on 16 vCPUs (AMD EPYC, Intel Xeon).", "HSE06 single point, 4 runs (186 atoms): 742 to 1,096 s each on 16 vCPUs (AMD EPYC)."]}